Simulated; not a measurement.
{"formula": "NaEuGdH6", "space_group": "P3", "property": "Mössbauer parameters", "of": {"nucleus": "151Eu"}, "method": {"name": "r²SCAN", "program": "dft", "known_error": "In our tests its isomer shifts missed 26 measured ones by 1.3 mm/s on average, of a range of 14."}, "notes": ["The parameters are for atoms at rest. Velocities are for the γ ray of 21.54 keV. The coupling is eQVzz, for the ground level's tabulated quadrupole moment Q of +903 mb (Stone, IAEA, INDC(NDS)-0833, 2021).", "The isomer shift is against EuF₃, from the density at the nucleus by a straight line that is fitted to the measured shifts of 26 sites. It spreads the shifts of Eu(II) about half as widely again as they are measured. For Eu(III) it has held only in oxides and a fluoride. Beside Cl and Br, r²SCAN left that ion partly divalent, and its shift 4 mm/s too low. We haven't compared this nucleus's calculated couplings with measured ones.", "Spin–orbit coupling is left out, which can move the gradients at and beside Eu and Gd. In our tests it moved some heavy elements' by next to nothing, and Bi's in Bi₂Se₃ by over half.", "The gradients are those of the magnetic state, whose order, uneven filling of the orbitals or slight distortion can give a site a gradient or an asymmetry that the structure's symmetry forbids.", "The remaining notes are on the crystal's structure and ground state.", "r²SCAN can make the volume of a compound of divalent Eu 5% too small.", "r²SCAN puts europium's filled 4f states too high, so the real gap may be much wider than r²SCAN's.", "r²SCAN can choose the wrong magnetic order, or give one to a crystal that really has none."], "caution": "The crystal's structure or ground state is in some doubt; see the notes after the results.", "structure": {"cell": {"a": 5.945, "c": 3.599}, "sites": [["Na", "1a", 0, 0, 0], ["Eu", "1b", "1/3", "2/3", 0.167], ["Gd", "1c", "2/3", "1/3", 0.6551], ["H", "3d", 0.0663, 0.687, 0.6645], ["H", "3d", 0.4183, 0.1042, 0.1548]], "relaxed_in": "r²SCAN", "starting_structure": "a calculated one, made by putting other elements into a structure from the Materials Project or the Crystallography Open Database and relaxing it with the learned potential PET-OMat"}, "values": {"sites": {"Eu": {"isomer_shift_mm_per_s": -9.5, "quadrupole_coupling_mm_per_s": -1.16, "Vzz_1e21_V_per_m2": -0.92, "asymmetry": 0, "Vzz_axis": "along c"}}}, "ground_state": {"method": "r²SCAN", "program": "dft", "energy_above_hull_meV_per_atom": 0, "magnetic_order": "ferromagnetic", "kind_of_order_is_decided_in_this_method": false}, "notes_on_the_results": {"notes": ["No hyperfine field is given, since in our tests at Eu and Gd its contact part was 3 to 8 times the whole measured field.", "The remaining notes are on the crystal's structure and ground state.", "The magnetic order is undecided, since the lowest states are too close to rank with confidence.", "The gap depends on the order: in r²SCAN and on the same k-points, another state, with a net moment of 7.0 μB per formula unit, has a gap that is 0.06 eV wider."]}, "run_times": {"this_property": ["r²SCAN single point with electric field gradients, 2 runs (9 atoms, 384 k-points, spin-polarised): 1.9 to 12 min each on 4 vCPUs (Intel Xeon)."]}}